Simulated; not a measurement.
{"formula": "Y4CNSe2", "space_group": "P2/m", "property": "Bader charges", "method": {"name": "r²SCAN, with Bader's analysis of the density", "program": "our DFT code", "known_error": "In our tests on over 100 crystals, our DFT code's and VASP's mean charges of an element differed by 0.01 e in the median, and by about 0.3 e at most, in perchlorates, where our DFT code's match a calculation with all the electrons."}, "notes": ["A Bader charge is not an oxidation state: in a salt it's usually smaller, and in an alloy it also counts how the atoms share the space.", "Our own script averages the atoms' charges, and gives any maximum of the density on a bond between two like atoms of a non-metal or metalloid to those atoms.", "Electrons between the atoms, as in an electride, count as an atom's unless the density has a maximum there."], "values": {"mean_charges_e": {"Y": 1.82, "C": -2.35, "N": -2.03, "Se": -1.45}, "mean_basin_volumes_Å3": {"Y": 14.6, "C": 20.9, "N": 18.4, "Se": 29.1}}, "structure": {"cell": {"a": 6.435, "b": 3.722, "c": 6.855, "beta": 108.31}, "sites": [["Y", "2m", 0.2651, 0, 0.799], ["Y", "2n", 0.2341, 0.5, 0.2036], ["C", "1a", 0, 0, 0], ["N", "1e", 0.5, 0.5, 0], ["Se", "1f", 0, 0.5, 0.5], ["Se", "1g", 0.5, 0, 0.5]], "relaxed_in": "r²SCAN", "starting_structure": "a calculated one from the Alexandria database"}, "ground_state": {"method": "r²SCAN", "program": "our DFT code", "energy_above_hull_meV_per_atom": 29, "magnetic_order": "none"}, "run_times": {"this_property": ["Our DFT code, r²SCAN single point with Bader charges (8 atoms, 560 k-points): 10 s on 16 vCPUs (AMD EPYC)."]}}